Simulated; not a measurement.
{"formula": "C22H18Cl4O4", "space_group": "C2/m", "property": "orbital make-up of the electronic states", "method": {"name": "r²SCAN+rVV10, with Löwdin's projections of the states", "program": "our DFT code", "known_error": "In our tests on 61 crystals, our DFT code and VASP agreed within 0.05 eV on a centre and 1 point on a share nine times in ten, but another choice of orbitals often changes a share by 10 to 60% of itself, and typically moves a centre by 0.1 eV, or by 0.3 for an early metal's d and 0.7 for a metal's p."}, "notes": ["Our DFT code projects the states on free atoms' orbitals, made orthogonal by Löwdin's method, and our own script averages over energy, so counts and shares are approximate.", "A shell's centre is the mean energy of the middle 80% of its filled states, over all its element's atoms, and its marks are the means around their 10% and 90% points. Its count includes its share of the bonds, so a formally empty shell has one too.", "What a shell has below the lowest energy that is counted, as in the 2s bands of N, O and F, is left out, so its count can be short.", "Energies are from the valence-band top, and states are counted down to −12 eV. A shell may have gaps between its marks, so its centre is a mean and needn't be a level. Weight in a distant band can pull a mark far out, and the centre too.", "The shares of the highest filled and the lowest empty state are means over any states that are degenerate with them. Those within 0.3 eV can differ, since a flatter band nearby can outweigh that state.", "The rest of the states lies in shells that aren't named, such as most elements' outer s, or in no orbital, as between the atoms."], "caution": "The crystal's structure or ground state is in some doubt; see the notes after the results.", "values": {"filled_shells": {"C 2p": {"electrons_per_atom": 2.7, "centre_eV": -5.53, "lower_mark_eV": -9.7, "upper_mark_eV": -1.8}, "H 1s": {"electrons_per_atom": 0.6, "centre_eV": -5.69, "lower_mark_eV": -9.7, "upper_mark_eV": -3.5}, "O 2p": {"electrons_per_atom": 4.6, "centre_eV": -4.91, "lower_mark_eV": -9.2, "upper_mark_eV": -1.8}, "Cl 3p": {"electrons_per_atom": 5.0, "centre_eV": -4.2, "lower_mark_eV": -7.5, "upper_mark_eV": -2.2}}, "shares_within_0.3_eV_of_the_valence_band_top_percent": {"C 2p": 73, "O 2p": 22, "Cl 3p": 2, "H 1s": 2, "the rest": 1}, "shares_within_0.3_eV_of_the_conduction_band_bottom_percent": {"C 2p": 58, "O 2p": 33, "Cl 3p": 7, "the rest": 2}, "shares_of_the_highest_filled_state_percent": {"C 2p": 78, "O 2p": 19, "H 1s": 2, "the rest": 1}, "shares_of_the_lowest_empty_state_percent": {"C 2p": 53, "O 2p": 36, "Cl 3p": 8, "the rest": 2}}, "structure": {"cell": {"a": 19.37, "b": 6.192, "c": 8.761, "beta": 109.84}, "sites": [["C", "4i", 0.0267, 0, 0.3674], ["C", "4i", 0.0471, 0, 0.6639], ["C", "4i", 0.0792, 0, 0.5343], ["C", "4i", 0.2803, 0, 0.129], ["C", "4i", 0.3091, 0, 0.4296], ["C", "4i", 0.3301, 0, 0.7298], ["C", "4i", 0.3347, 0, 0.297], ["C", "4i", 0.3582, 0, 0.5904], ["C", "4i", 0.4092, 0, 0.3268], ["C", "4i", 0.4325, 0, 0.6142], ["C", "4i", 0.4607, 0, 0.4855], ["H", "4i", 0.2163, 0, 0.479], ["H", "4i", 0.3076, 0, 0.0388], ["H", "4i", 0.3758, 0, 0.8445], ["H", "4i", 0.4273, 0, 0.2229], ["H", "4i", 0.4695, 0, 0.7386], ["H", "8j", 0.2036, 0.3575, 0.2734], ["H", "8j", 0.2553, 0.3584, 0.8912], ["O", "4i", 0.1463, 0, 0.5661], ["O", "4i", 0.2361, 0, 0.3898], ["Cl", "4i", 0.0628, 0, 0.2147], ["Cl", "4i", 0.1086, 0, 0.8576]], "relaxed_in": "r²SCAN+rVV10", "starting_structure": "a measured one from the Crystallography Open Database"}, "ground_state": {"method": "r²SCAN+rVV10", "program": "our DFT code", "energy_above_hull_meV_per_atom": 230, "magnetic_order": "none"}, "notes_on_the_results": {"notes": ["The remaining notes are on the crystal's structure and ground state.", "In r²SCAN+rVV10, a gap as narrow as this crystal's is often half the real one, or less."]}, "run_times": {"this_property": ["Our DFT code, r²SCAN+rVV10 single point with density of states (48 atoms, 100 k-points, 700-point k-mesh for the density of states): 56 s on 16 vCPUs (AMD EPYC)."]}}